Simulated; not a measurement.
{"formula": "V3Rh3Pd2", "space_group": "Pmmm", "property": "magnetocrystalline anisotropy and orbital moments", "method": {"name": "r²SCAN with spin–orbit coupling, in the projected form, by second variation, summed by tetrahedra, without the spins' canting", "program": "dft", "known_error": "On 20 ferromagnetic metals in our tests, given their measured structures and orders, it had the measured easy direction for 16 and the anisotropy constant within a factor of two for 10, but another order can reverse its sign. r²SCAN has no unique form for spins that can tilt. On 60 random magnets with small cells, in the DFT code but with smearing, older PAW data and coarser k-meshes, the spin–orbit part in its multicollinear form, which we trust less, differed from the projected form's by a median of 21%, and had the other sign for 6."}, "notes": ["The anisotropy is for 0 K, and includes the dipolar energy. We haven't tested the orbital moments against measurements.", "The remaining notes are on the crystal's structure and ground state.", "r²SCAN can give a metal moments that are too large, or that the real one lacks, and can choose the wrong order.", "r²SCAN's large moments on V made several metals' volumes over 5% too large in our tests."], "caution": "The crystal's structure or ground state is in some doubt; see the notes after the results.", "structure": {"cell": {"a": 3.802, "b": 3.851, "c": 7.598}, "sites": [["V", "1a", 0, 0, 0], ["V", "2r", 0, 0.5, 0.2615], ["Rh", "1c", 0, 0, 0.5], ["Rh", "1f", 0.5, 0.5, 0], ["Rh", "1h", 0.5, 0.5, 0.5], ["Pd", "2s", 0.5, 0, 0.2485]], "relaxed_in": "r²SCAN", "starting_structure": "a calculated one from the Alexandria database"}, "values": {"anisotropy_constant_MJ_per_m3": 0.081, "anisotropy_energy_meV_per_magnetic_atom": 0.019, "easy_axis": "a", "hard_axis": "[0 1 0.06]", "direction_is_clear_of_the_k_point_error": true, "orbital_moments_μB": {"spins along a": {"V1": -0.011, "V2": -0.01, "Rh1": 0.007}, "spins along [0 −0.23 1]": {"V1": -0.003, "V2": -0.008, "Rh1": 0.005}}}, "ground_state": {"method": "r²SCAN", "program": "dft", "energy_above_hull_meV_per_atom": 75, "magnetic_order": "antiferromagnetic"}, "notes_on_the_results": {"notes": ["In the calculated order, spins are opposed in half of the V1–V2 pairs at 2.77 Å and in all of the V2–V2 pairs at 3.62 Å. An element's sites are numbered as they come in the structure. The real crystal's pattern can be another.", "Spin–orbit coupling is added to the collinear state by second variation. In r²SCAN the spin moments within atomic spheres are V1 ±1.59, V2 ±1.20, Rh1 ±0.05 μB.", "The easiest direction is a. Spins along [0 −0.23 1] cost 0.0188 meV per magnetic atom more, and along [0 1 0.06], the hardest, 0.0690. The barrier between the first two is K = 0.081 MJ/m³, to within about 0.014 from the k-points and how they are summed. The order has less symmetry than the crystal, and these directions are for one of its domains.", "In meV per magnetic atom, the energy along [0 −0.23 1] less that along a is made of +0.0188 from spin–orbit coupling in second variation with smearing, −0.0004 from removing the smearing and +0.0004 from the dipolar fields between the atoms (without a sample's shape). Half the change in each element's spin–orbit energy is V +0.0219, Rh −0.0207, Pd +0.0142. That splits what two elements cause together equally between them, and would add up to the first part if second order were exact.", "Orbital moments are means over a site's atoms, projected on orthogonalised (Löwdin) atomic orbitals, in second variation, and positive where parallel to the atom's spin.", "The dipolar part is summed over the spin density of the run without spin–orbit coupling. It leaves out each atom's field on itself, taking an atom to be all the points that lie nearest to it.", "In its projected form, r²SCAN sees the spin density only along the direction that is being tested, so a tilt of the spins away from that direction has no exchange field. Symmetry lets the spins cant when they lie along some of these directions. The projected form leaves out the energy of that canting, which can exceed the whole anisotropy, and reverse its sign.", "The finest k-mesh has 1,568 points. The directions' energies are summed on it by tetrahedra, which have no smearing but converge more slowly with the k-mesh. The density, the spin and orbital moments and the elements' shares have a Gaussian smearing of 0.1 eV. The PAW data and the cutoff, of 495 eV, are the defaults of the DFT code.", "The remaining notes are on the crystal's structure and ground state.", "In its magnetic order, a distortion strains the crystal by up to 0.2%, which is averaged out in the structure that is given."]}, "run_times": {"this_property": ["r²SCAN single point (16 atoms, 196 k-points, spin-polarised): 76 s on 8 vCPUs (Intel Xeon).", "NumPy and SciPy, dipolar sum over the spin density: 14 s on 8 vCPUs (Intel Xeon).", "r²SCAN single point with force-theorem magnetic anisotropy, continued from the converged state (16 atoms, 196 k-points, 1,568-point k-mesh for the non-self-consistent bands, spin-polarised): 15 min on 8 vCPUs (Intel Xeon).", "Together these used 2.2 vCPU-hours."]}}